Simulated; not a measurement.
{"formula": "MnAu4In", "space_group": "P4/mmm", "property": "relaxed structure and formation energy", "method": {"name": "r²SCAN", "program": "dft", "known_error": "On magnetic metals in our tests, it missed measured formation enthalpies by 0.08 eV per atom and volumes by 2% on average. Its competing phases and elements may have used any of our builds. Put on one zero, their energies agreed within 0.13 meV per atom in nine of ten, but about one magnetic run in fifty ended in another state."}, "notes": ["A learned potential took the relaxation's first steps, and DFT finished it. No distortion of lower symmetry was looked for, except any that an order of spins or orbitals brings, so the crystal may be unstable against one.", "The values with spin–orbit coupling rest on a further run, with no atom moved and the spins started along c. All the others leave it out.", "The hull is built from a list of measured and predicted phases of these elements, in the same method. Most of those were relaxed by a learned potential and then loosely by DFT, which in a few left the potential's cell as it was.", "In our tests the cohesive energies of 22 transition metals missed by 0.4 eV per atom on average, and a compound carries its elements' errors in proportion.", "The states at the Fermi level are averaged over about 0.1 eV.", "A label such as Au1 counts that element's sites, in the structure's order.", "The formation energy is relative to antiferromagnetic δ-Mn (lower in r²SCAN than its usual form), fcc Au and tetragonal In.", "Our list of phases has no other structure of this formula, so none was compared.", "r²SCAN can give a metal moments that are too large, or that the real one lacks, and can choose the wrong order."], "caution": "Some of these results are doubtful; see the notes after them.", "values": {"formation_energy_eV_per_atom": -0.213, "energy_above_hull_meV_per_atom": 38, "cohesive_energy_eV_per_atom": 3.43, "band_gap_eV": 0.0, "states_at_fermi_level_per_eV_per_atom": 0.29, "unenhanced_sommerfeld_coefficient_mJ_per_K2_per_mol_of_atoms": 0.69, "density_g_per_cm3": 14.7, "volume_Å3_per_atom": 18.02, "magnetic_order": "antiferromagnetic", "kind_of_order_is_decided_in_this_method": true, "net_moment_μB_per_formula_unit": 0.0, "formation_energy_with_spin_orbit_eV_per_atom": -0.217, "band_gap_with_spin_orbit_eV": 0.0, "states_at_fermi_level_with_spin_orbit_per_eV_per_atom": 0.29, "dimensions_of_bonding": 3, "is_polar": false, "nearest_neighbours_Å": {"Au–Au": 2.73, "Mn–Au": 2.83, "Au–In": 2.91}, "neighbours": {"Mn": "10 Au (2 at 2.83 and 8 at 2.85 Å)", "Au1": "1 Mn at 2.83 Å, 5 Au (4 at 2.90 and 1 at 2.97 Å) and 4 In at 2.91 Å", "Au2": "5 Au (1 at 2.73 and 4 at 2.90 Å), 4 Mn at 2.85 Å and 1 In at 2.95 Å", "In": "10 Au (8 at 2.91 and 2 at 2.95 Å)"}, "shortest_distances_of_other_pairs_Å": {"Mn–Mn": 3.54, "In–In": 3.54}, "lowest_mixture_of_other_formulas": [{"formula": "MnAu4", "space_group": "I4/m", "share_of_atoms": 0.417, "formation_energy_eV_per_atom": -0.199, "structure_is_from": "the Materials Project"}, {"formula": "AuIn", "space_group": "Cmcm", "share_of_atoms": 0.333, "formation_energy_eV_per_atom": -0.28, "structure_is_from": "our own calculations"}, {"formula": "MnAu2", "space_group": "I4/mmm", "share_of_atoms": 0.25, "formation_energy_eV_per_atom": -0.299, "structure_is_from": "the Materials Project"}], "energy_above_that_mixture_meV_per_atom": 38}, "structure": {"cell": {"a": 3.541, "c": 8.624}, "sites": [["Mn", "1a", 0, 0, 0], ["Au", "2g", 0, 0, 0.3276], ["Au", "2h", 0.5, 0.5, 0.1584], ["In", "1d", 0.5, 0.5, 0.5]], "relaxed_in": "r²SCAN", "before_relaxation": {"source": "a calculated one from the Alexandria database", "space_group": "P4/mmm", "cell": {"a": 3.473, "c": 9.162}, "sites": [["Mn", "1a", 0, 0, 0], ["Au", "2g", 0, 0, 0.3219], ["Au", "2h", 0.5, 0.5, 0.1523], ["In", "1d", 0.5, 0.5, 0.5]]}}, "notes_on_the_results": {"notes": ["Against the structure on which the magnetic orders were first compared, the lowest one's relaxation strains the crystal by up to 2.4%."]}, "run_times": {"relaxation_and_ground_state": ["The learned potential PET-OMat, first guess at the structure, which DFT may not use (6 atoms): 9 s on 4 vCPUs (AMD EPYC).", "r²SCAN single point, 10 runs (spin-polarised): from 8 s (6 atoms, 100 k-points) to 32 s (12 atoms, 192 k-points, light settings) on 4 vCPUs (AMD EPYC), summing to 3.2 min.", "r²SCAN single point, 5 runs (spin-polarised): from 11 s (12 atoms, 256 k-points, light settings) to 29 s (24 atoms, 128 k-points, light settings) on 16 vCPUs (AMD EPYC), summing to 96 s.", "r²SCAN relaxation, 4 runs (spin-polarised): from 9 s (6 atoms, 384 k-points, 5 steps) to 20 s (12 atoms, 256 k-points, 7 steps) on 16 vCPUs (AMD EPYC), summing to 59 s.", "r²SCAN single point with band energies (12 atoms, 392 k-points, bands at 130 k-points, spin-polarised): 26 s on 16 vCPUs (AMD EPYC).", "r²SCAN single point with density of states (12 atoms, 98 k-points, 784-point k-mesh for the density of states, spin-polarised): 16 s on 16 vCPUs (AMD EPYC).", "r²SCAN+SOC single point with density of states (12 atoms, 98 k-points, 784-point k-mesh for the density of states): 46 s on 16 vCPUs (AMD EPYC).", "Together these used 78 vCPU-minutes."]}}